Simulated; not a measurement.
{"series": "Sharp joins with Pd(111)", "what_changes": "the other conductor, and with it the match of the lattices", "about": "These values are gathered from the members' own records, and the series may have further members that aren't given here. A pair of members is compared in the methods that have both. The methods disagree on it if two put it in opposite orders, each by more than any stated margin, and it's otherwise too close to tell if one is within that margin. Signs are counted likewise. A percentage is null where the mean size is within the margin. Agreement between methods doesn't show that they're right.", "quantities": [{"quantity": "the specific resistance at 300 K, in fΩ m²", "methods_and_checks": ["Landauer transmission at zero bias between perfect leads, by plane-wave DFT, with every method on one structure. The value is 1/G − (1/G₁ + 1/G₂)/2, where G₁ and G₂ are the ballistic conductances of the two leads alone. This method missed its lab check. On sharp joins of 27 pairs of elemental metals, the main method differed from the resistances measured in cold, mostly sputtered multilayers by a factor of 1.8 on average, with 16 too high, and several off by over threefold. A magnet counted by a quarter of the sum of its two spins' resistances. Without the 4 pairs that mix most in those samples the mean factor was 1.6. Where two pairs' measurements differ by over 75%, it ordered them rightly 83% of the time. Through a layer of h-BN it was many orders of magnitude under the one measurement, whose transferred sheet may not have been in clean contact. We found no usable measurement for a conducting liner, a residue or a compound's join."], "members": [{"member": "Cu(111)"}, {"member": "Ir(111)"}, {"member": "Mo(110)"}, {"member": "Rh(111)"}, {"member": "Ru(0001)"}, {"member": "W(110)"}]}, {"quantity": "the work of adhesion (the least, where several interfaces were parted), in J/m²", "methods_and_checks": ["Plane-wave DFT, at 0 K, with the other methods as single points. Works of adhesion missed our lab check, on 12 similar pairs, nearly all with Cu. Clean cells at 0 K differed from the measurements, most of which were made hot, by 99% of their size on average (10 too high)."], "members": [{"member": "Cu(111)"}, {"member": "Ir(111)"}, {"member": "Mo(110)"}, {"member": "Rh(111)"}, {"member": "Ru(0001)"}, {"member": "W(110)"}]}]}